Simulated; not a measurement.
{"formula": "CrMnB3", "space_group": "Cmcm", "property": "magnetic moments under pressure", "method": {"name": "r²SCAN, from cells of slightly less and more volume with the shape and atoms relaxed, at 0 K", "program": "dft", "known_error": "In our tests of r²SCAN on three strongly magnetic metals, the net moment's fall with pressure was within 12% of the measured one in two of them, but three times too small in YFe₂, and in 29 crystals whose d ln m/d ln V was 1 or more, another meta-GGA found no magnetic order in half, and typically differed by a factor of two in the rest."}, "notes": ["r²SCAN can give V, Cr or Mn moments that are too large, or that the real metal lacks, and may then make it far too soft. In one test, on ten metals in which a third or more of the atoms were of those elements and had at least 1 μB, three bulk moduli were 24 to 43% below the measured ones, and the rest within 18%.", "The remaining notes are on the crystal's structure and ground state.", "r²SCAN can give a metal moments that are too large, or that the real one lacks, and can choose the wrong order."], "caution": "The crystal's structure or ground state is in some doubt; see the notes after the results.", "values": {"log_moment_slope_with_log_volume": 1.84, "hydrostatic_bulk_modulus_GPa": 229}, "structure": {"cell": {"a": 3.05, "b": 17.763, "c": 2.958}, "sites": [["Cr", "4c", 0, 0.0718, 0.25], ["Mn", "4c", 0, 0.7957, 0.25], ["B", "4c", 0, 0.3805, 0.25], ["B", "4c", 0, 0.4759, 0.25], ["B", "4c", 0, 0.6725, 0.25]], "relaxed_in": "r²SCAN", "starting_structure": "a calculated one from the Open Quantum Materials Database"}, "ground_state": {"method": "r²SCAN", "program": "dft", "energy_above_hull_meV_per_atom": 0, "magnetic_order": "antiferromagnetic", "kind_of_order_is_decided_in_this_method": false}, "notes_on_the_results": {"notes": ["With 2% less and more volume (steps of 0.02 in ln V), and the shape and atoms relaxed, in the same magnetic order, the pressure changes by +4.79 and −4.37 GPa, which is a bulk modulus of 229 GPa. Each 1% of volume changes a by 0.43%, b by 0.30% and c by 0.27%.", "The integral of the spin density's size, which is 0.90 μB per atom, changes by −3.69% when squeezed and by +3.69% when stretched, so d ln m/d ln V is 1.84.", "The remaining notes are on the crystal's structure and ground state.", "The magnetic order is undecided, since the lowest states are too close to rank with confidence."]}, "run_times": {"this_property": ["r²SCAN relaxation in a fixed cell, 6 runs (20 atoms, 528 k-points, spin-polarised): from 25 s (2 steps) to 43 s (4 steps) on 16 vCPUs (AMD EPYC), summing to 3.3 min."]}}